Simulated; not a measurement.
{"formula": "ReB4", "space_group": "P6_3/mmc", "property": "the elastic constants, and the bulk, shear and Young's moduli", "method": {"name": "small strains, starting from the crystal as relaxed in r²SCAN", "program": "VASP 6.6.1", "run_in": "r²SCAN", "as_run": ["VASP strained the relaxed crystal, in r²SCAN."], "by_quantity": ["bulk modulus: r²SCAN, Hill's mean"], "in_general": "The cell is strained slightly along each independent direction, its atoms are relaxed, and the elastic constants are read from the stresses, in the ground state's own method and magnetic order. The moduli are Hill's means for a dense polycrystal at 0 K. They say how a perfect crystal gives at first, and nothing of when it yields or breaks. Our DFT code, VASP or ABINIT gives the forces and stresses, and our own scripts fit the constants to them. Outside our DFT code they also relax the atoms, and they correct VASP's stress for its cutoff."}, "notes": ["VASP strained the relaxed crystal, in r²SCAN."], "values": {"bulk_modulus_in_GPa": 323, "shear_modulus_in_GPa": 241, "Young's_modulus_in_GPa": 578}, "structure": {"cell": {"a": 2.927, "c": 10.788}, "sites": [["Re", "2c", "1/3", "2/3", 0.25], ["B", "4f", "1/3", "2/3", 0.0419], ["B", "4f", "1/3", "2/3", 0.6154]], "relaxed_in": "r²SCAN", "starting_structure": "a guess, made by putting its elements into the structure of WB4 from the Open Quantum Materials Database"}, "notes_on_the_results": {"notes": ["Elastic constants in GPa (atoms relaxed under strains of about 2%, x along a and y in the plane of a and b): C₁₁ = 601, C₁₂ = 124, C₁₃ = 121, C₃₃ = 1055, C₄₄ = 191.", "A polycrystal, by Hill's mean: bulk modulus 323 GPa, shear modulus 241 GPa, Young's modulus 578 GPa, Poisson's ratio 0.20."]}, "run_times": {"this_calculation": ["The learned potential PET-OMat, finite-difference Hessian to precondition DFT's relaxation, 4 runs (10 atoms): 7 to 9 s each on 4 vCPUs (AMD EPYC), summing to 31 s.", "VASP, r²SCAN relaxation in a fixed cell for the elastic constants, 2 runs (10 atoms, 2,400 k-points, 3 steps): 3.7 to 4.0 min each on 16 vCPUs (AMD EPYC).", "VASP, r²SCAN relaxation in a fixed cell for the elastic constants, 2 runs (10 atoms, 2,400 k-points): 11 min (3 steps) and 12 min (4 steps) on 32 vCPUs (AMD EPYC).", "Together these used 15 vCPU-hours."]}}